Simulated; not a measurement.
{"material": "amorphous Zn₄₉In₃₈Ge₁₃ oxide", "family": "amorphous oxide semiconductors", "design": {"base": "Zn", "second": "In", "second_percent": 38, "third": "Ge", "third_percent": 13, "fourth": null, "fourth_percent": 0}, "nominal_atomic_percent": {"Ge": 5.6, "In": 16.38, "O": 56.9, "Zn": 21.12}, "method": "One cell of this glass, which learned potentials quenched from the melt and DFT then relaxed. One cell's values scatter about the glass's. Springs kept the hot anions from pairing. So fast a quench leaves more disorder than a real glass has, and the composition may really crystallise or unmix. VASP then calculated the cells in r²SCAN+rVV10 at one k-point, without spin. A cell counts as relaxed if no force is over 0.15 eV/Å. A learned potential proposes how the ions follow a strain or a field, and directions in which it slides are pinned. That can leave one cell's modulus a fifth too high. The moduli are Voigt's averages, an upper bound. Neighbours are counted within 1.32 times the cation's usual distance to its three nearest anions, and their means are over the cations. The mean bond length averages each kind of bond's median. The formation energy is from the elements' crystals and molecules, whose runs had their own cutoff and k-meshes, with no correction. The electrons' responses are plain r²SCAN's. ε∞ is from our DFT code, by perturbation theory on a 3×3×3 mesh, with the cells as VASP had relaxed them. The ions' part of κ is VASP's, with Born charges from a finite field at one k-point. The spectrum is VASP's, of independent electrons on a 3×3×3 mesh, with the empty bands raised by HSE06's shift. Tauc's line is fitted where α is 30,000 to 200,000 per cm, and no gap is given where it ends well below the cells' lowest transitions. The index is at 633 nm, from our DFT code's ε∞, with that spectrum's dispersion.", "check_against_measurements": {"summary": "Against measurements on dense films and bulk glasses of oxides and oxynitrides, this method's mean error, and its root-mean-square error in a change, were: density 1% low and 5% (45 cases); Young's modulus 18% low and 21% (29 cases); index 1% high and 3% (34 cases); dielectric constant κ 3% low and 37% (76 cases); Tauc gap 13% low and 23% (31 cases, and 1 with no value). Over amorphous materials of all sorts, they were 1% high and 2% for 50 bond lengths, and 1% high and 13% for 53 coordination numbers. No formation energy or thermal conductivity was compared. Those cases had ε∞ from VASP's finite field at one k-point, so the index and κ with our DFT code's ε∞ haven't been compared with measurements.", "properties": {"density": {"bar": "met", "least_change_taken_as_resolved": "12%"}, "Young's modulus": {"bar": "missed, with an error in a change of 21% (23% among films), against a bar of 11% and 64% for predicting no change", "least_change_taken_as_resolved": "26%"}, "refractive index": {"bar": "missed, with an error in a change of 4.1% among films, against a bar of 3.5% and 19% for predicting no change", "least_change_taken_as_resolved": "7%"}, "dielectric constant κ": {"bar": "missed, with an error in a change of 37% (45% among films), against a bar of 15% and 90% for predicting no change", "least_change_taken_as_resolved": "57%"}, "mean bond length": {"bar": "missed, with an error in a change of 2.7% among films, against a bar of 2% and 22% for predicting no change", "least_change_taken_as_resolved": "4%"}, "mean coordination number": {"bar": "missed, with an error in a change of 13% (15% among films), against a bar of 10% and 69% for predicting no change", "least_change_taken_as_resolved": "17%"}}}, "atoms_in_the_cell": {"Ge": 6, "In": 16, "O": 57, "Zn": 21}, "density_g_per_cm3": 5.98, "mean_coordination": 4.767, "mean_bond_length_angstrom": 2.045, "formation_energy_ev_per_atom": -1.668, "static_dielectric_constant": 16.51, "refractive_index": 2.123, "electronic_dielectric_constant": 4.217, "hse06_gap_between_levels_at_gamma_ev": 2.202, "failures": ["It gave no elastic constants. They came out unstable, which this method's noise can cause."], "structure_from_the_learned_potential": {"cubic_cell_side_angstrom": 10.875, "positions_angstrom": {"Ge": [[4.821, 1.536, 3.433], [8.79, 6.708, 5.836], [7.594, 6.306, 10.296], [3.046, 0.692, 6.071], [10.827, 10.346, 8.151], [3.763, 10.468, 0.955]], "In": [[0.019, 10.269, 4.309], [9.178, 1.547, 5.949], [9.404, 3.937, 0.511], [8.294, 1.607, 2.76], [1.199, 6.449, 4.245], [3.886, 4.455, 3.563], [3.661, 6.984, 1.538], [9.404, 4.287, 7.914], [1.652, 5.224, 9.464], [3.751, 9.409, 4.195], [5.852, 6.951, 4.502], [3.454, 4.127, 6.654], [8.136, 9.06, 8.148], [6.517, 3.04, 8.857], [6.649, 3.914, 5.7], [5.212, 9.733, 7.322]], "O": [[4.361, 2.807, 2.19], [4.693, 5.438, 5.327], [0.136, 1.646, 4.048], [9.46, 7.992, 6.855], [10.575, 8.154, 0.667], [7.992, 4.664, 9.719], [2.372, 3.329, 9.073], [3.233, 5.687, 8.008], [1.71, 2.726, 1.094], [7.808, 10.28, 0.938], [4.977, 3.569, 10.296], [7.324, 5.264, 4.179], [8.087, 6.318, 1.119], [10.192, 4.855, 2.433], [1.816, 7.493, 5.892], [2.099, 4.51, 4.959], [5.898, 6.543, 10.047], [3.702, 0.211, 7.606], [7.222, 1.744, 10.262], [9.663, 1.853, 1.184], [2.337, 5.598, 2.579], [5.837, 8.981, 3.662], [8.3, 2.811, 4.524], [7.767, 7.727, 4.863], [9.357, 10.527, 9.14], [7.551, 3.473, 1.666], [6.322, 9.485, 9.164], [10.643, 2.944, 6.763], [7.976, 5.504, 6.845], [8.777, 0.031, 4.224], [2.718, 8.284, 2.829], [1.196, 0.525, 8.719], [10.842, 7.991, 3.422], [2.045, 10.372, 5.207], [7.133, 10.131, 6.65], [4.63, 8.307, 5.841], [2.312, 9.847, 0.241], [0.662, 8.783, 8.578], [3.66, 0.174, 2.629], [10.136, 5.773, 5.169], [2.431, 2.275, 6.272], [10.872, 5.895, 8.312], [4.485, 0.461, 4.982], [10.068, 2.942, 9.494], [5.034, 2.904, 4.606], [0.138, 5.389, 0.066], [0.158, 10.491, 2.186], [3.775, 8.561, 8.53], [5.172, 6.018, 2.587], [3.137, 6.236, 10.621], [4.542, 0.807, 10.842], [7.896, 2.735, 7.243], [10.311, 10.689, 6.498], [4.865, 9.016, 0.914], [5.362, 3.773, 7.379], [8.57, 7.498, 9.495], [6.298, 0.885, 2.703]], "Zn": [[3.38, 7.316, 6.99], [0.607, 1.53, 2.069], [2.482, 9.882, 9.106], [9.186, 4.458, 4.003], [9.578, 9.754, 1.047], [9.147, 1.347, 10.165], [4.493, 5.272, 9.517], [4.986, 8.228, 9.956], [6.485, 9.689, 2.091], [1.197, 8.889, 1.754], [0.442, 7.4, 7.137], [9.935, 6.816, 1.991], [6.458, 0.023, 10.434], [7.424, 9.655, 4.807], [0.928, 2.986, 5.127], [1.15, 4.48, 1.565], [10.5, 7.212, 9.868], [3.229, 2.595, 10.74], [5.929, 2.703, 0.903], [0.853, 2.4, 8.391], [6.928, 5.189, 2.276]]}}, "structure_relaxed_by_dft": {"cubic_cell_side_angstrom": 10.817, "positions_angstrom": {"Ge": [[4.785, 1.516, 3.453], [8.745, 6.672, 5.803], [7.556, 6.29, 10.258], [3.02, 0.69, 6.082], [10.787, 10.265, 8.099], [3.732, 10.422, 0.973]], "In": [[0.005, 10.204, 4.282], [9.048, 1.491, 5.95], [9.359, 3.904, 0.502], [8.267, 1.581, 2.734], [1.176, 6.398, 4.206], [3.85, 4.431, 3.56], [3.654, 6.942, 1.518], [9.358, 4.267, 7.857], [1.641, 5.186, 9.412], [3.697, 9.335, 4.207], [5.822, 6.917, 4.476], [3.41, 4.087, 6.645], [8.105, 9.024, 8.078], [6.484, 3.052, 8.841], [6.602, 3.9, 5.689], [5.207, 9.731, 7.276]], "O": [[4.323, 2.793, 2.219], [4.64, 5.429, 5.309], [0.137, 1.625, 3.975], [9.435, 7.952, 6.819], [10.53, 8.102, 0.648], [7.954, 4.646, 9.678], [2.39, 3.311, 8.948], [3.192, 5.673, 7.959], [1.723, 2.697, 1.033], [7.774, 10.232, 0.938], [4.954, 3.566, 10.271], [7.295, 5.248, 4.177], [8.043, 6.31, 1.143], [10.151, 4.814, 2.431], [1.846, 7.492, 5.8], [2.066, 4.489, 4.938], [5.852, 6.505, 10.031], [3.716, 0.276, 7.627], [7.191, 1.734, 10.212], [9.628, 1.833, 1.158], [2.324, 5.57, 2.552], [5.78, 8.929, 3.635], [8.22, 2.773, 4.51], [7.717, 7.714, 4.857], [9.328, 10.45, 9.111], [7.518, 3.442, 1.654], [6.304, 9.423, 9.1], [10.541, 2.903, 6.69], [7.909, 5.49, 6.83], [8.72, 0.022, 4.185], [2.698, 8.225, 2.813], [1.205, 0.525, 8.644], [10.739, 7.947, 3.43], [2.019, 10.305, 5.229], [7.134, 10.191, 6.611], [4.659, 8.276, 5.83], [2.284, 9.816, 0.235], [0.687, 8.706, 8.54], [3.608, 0.178, 2.651], [10.094, 5.712, 5.168], [2.378, 2.267, 6.236], [0.013, 5.851, 8.236], [4.473, 0.43, 5.004], [10.031, 2.932, 9.425], [4.983, 2.876, 4.645], [0.132, 5.35, 0.058], [0.168, 10.421, 2.168], [3.768, 8.537, 8.453], [5.147, 5.978, 2.576], [3.105, 6.25, 10.535], [4.529, 0.818, 10.803], [7.824, 2.709, 7.225], [10.239, 10.612, 6.458], [4.829, 8.964, 0.912], [5.321, 3.797, 7.377], [8.524, 7.475, 9.436], [6.258, 0.879, 2.692]], "Zn": [[3.39, 7.27, 6.933], [0.637, 1.499, 2.018], [2.499, 9.852, 9.063], [9.146, 4.396, 3.991], [9.543, 9.704, 1.014], [9.117, 1.332, 10.094], [4.469, 5.246, 9.44], [4.947, 8.182, 9.891], [6.454, 9.619, 2.071], [1.194, 8.82, 1.733], [0.485, 7.35, 7.064], [9.866, 6.787, 1.989], [6.434, 0.013, 10.373], [7.345, 9.629, 4.768], [0.892, 2.966, 5.062], [1.152, 4.435, 1.556], [10.459, 7.19, 9.781], [3.226, 2.563, 10.625], [5.883, 2.642, 0.925], [0.848, 2.388, 8.289], [6.888, 5.144, 2.271]]}}, "run_times": ["r²SCAN response to a field in our DFT code, 4 runs (95 to 100 atoms): 24 to 36 s each on one H100."]}